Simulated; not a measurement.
{"formula": "BrCl", "space_group": "Cmcm", "property": "relaxed structure and formation energy", "method": {"name": "r²SCAN+rVV10", "program": "dft", "known_error": "On crystals of molecules or chains in our tests, it missed measured formation enthalpies by 0.07 eV per atom and volumes by 3% on average. Its competing phases and elements may have used one too. Put on one zero, their energies agreed within 0.13 meV per atom in nine of ten, but about one magnetic run in fifty ended in another state."}, "notes": ["The hull is built from a list of measured and predicted phases of these elements, in the same method. Most of those were relaxed by a learned potential and then loosely by DFT, which in a few left the potential's cell as it was.", "The formation energy is relative to solid Br₂ and Cl₂ molecules.", "The relaxed crystal is itself among the listed phases, one from the Materials Project.", "The gap of a halide in r²SCAN+rVV10 is typically 25 to 35% too narrow, by our tests."], "values": {"formation_energy_eV_per_atom": -0.132, "energy_above_hull_meV_per_atom": 0, "cohesive_energy_eV_per_atom": 1.53, "band_gap_eV": 1.95, "gap_is_direct": false, "least_direct_gap_eV": 2.07, "density_g_per_cm3": 3.41, "volume_Å3_per_atom": 28.11, "magnetic_order": "none", "dimensions_of_bonding": 1, "is_polar": false, "nearest_neighbours_Å": {"Br–Cl": 2.4}, "neighbours": {"Br": "2 Cl at 2.40 Å (180° apart)", "Cl": "2 Br at 2.40 Å (107° apart)"}, "lowest_mixture_of_other_formulas": [{"formula": "Br5Cl3", "space_group": "Pm", "share_of_atoms": 0.8, "formation_energy_eV_per_atom": -0.101, "structure_is_from": "our own calculations"}, {"formula": "Cl2", "space_group": "Cmce", "share_of_atoms": 0.2, "formation_energy_eV_per_atom": -0.207, "structure_is_from": "the Materials Project"}], "energy_above_that_mixture_meV_per_atom": -10}, "structure": {"cell": {"a": 6.391, "b": 4.568, "c": 7.703}, "sites": [["Br", "4a", 0, 0, 0], ["Cl", "4c", 0, 0.3131, 0.25]], "relaxed_in": "r²SCAN+rVV10", "before_relaxation": {"source": "a calculated one from the Materials Project", "space_group": "Cmc2_1", "cell": {"a": 8.051, "b": 5.03, "c": 7.821}, "sites": [["Br", "4a", 0, 0.0061, 0], ["Cl", "4a", 0, 0.2825, 0.247]]}}, "notes_on_the_results": {"notes": ["DFT reaches this structure both by itself and after a learned potential has taken the relaxation's first steps. No distortion of lower symmetry was looked for, except any that an order of spins or orbitals brings, so the crystal may be unstable against one.", "The crystal's relaxation began in space group Cmc2_1 with 4 atoms in the primitive cell, and ended within 0.03 Å of the higher symmetry of space group Cmcm.", "The strongest bonds, judged by their lengths, form chains, and the shortest contact between those is Br–Cl at 3.68 Å.", "Another structure of this formula, one built by analogy in space group P2_1/c, made of separate Br₂Cl₂ molecules, lies 15 meV per atom above the crystal.", "No moments survive from a start with parallel spins.", "The band gap is indirect, from the zone-boundary point k = (1, 0, 0) to a point near k = (0.96, 0, 0.35). At their nearest, the two edges' k-points lie 0.28 Å⁻¹ apart. The least direct gap lies at a point near k = (1, 0.11, 0). Here k is in the reciprocal axes of the conventional cell."]}, "run_times": {"relaxation_and_ground_state": ["r²SCAN+rVV10 single point, 2 runs (4 atoms, spin-polarised): 6 s (75 k-points) and 7 s (96 k-points) on 4 vCPUs (AMD EPYC).", "r²SCAN+rVV10 relaxation, 4 runs (4 atoms): from 5 s (75 k-points, 5 steps) to 16 s (336 k-points, 5 steps) on 4 vCPUs (AMD EPYC), summing to 39 s.", "r²SCAN+rVV10 single point with band energies, 3 runs (4 atoms, 96 k-points): from 6 s (bands at 23 k-points) to 8 s (bands at 123 k-points) on 4 vCPUs (AMD EPYC), summing to 20 s.", "Together these used 4.8 vCPU-minutes."]}}